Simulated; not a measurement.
{"film": "Rh", "face": "Rh(211)", "precursor": "Rh(MeCp)(chd)", "co_reactants": ["O3"], "abbreviations": {"MeCpH": "1-methylcyclopentadiene, C6H8", "MeCp": "methylcyclopentadienyl, C6H7", "chd": "1,3-cyclohexadiene, C6H8", "C6H6": "benzene, C6H6"}, "about": "A calculated cycle of thermal atomic layer deposition (ALD), in growth on one face of the film itself, so it says nothing of nucleation on another material. Its values are calculated, and use a measurement only where they say so. The precursor and the process may never have been tried, and volatility wasn't calculated. * marks an adsorbed species, (g) a gas and (s) a solid. Formulas show which atoms are joined, and no multiple bonds.", "caveat": "In rev-vdW-DF2's tests of this slab with Cl, CO and an adatom, a finer k-mesh than the energies' moved an energy of adsorption by up to 0.02 eV (1.3%), a wider cell (where the site was the same) by 0.006 eV (0.4%), and more held layers by 0.03 eV (1.7%), where the percentages are of those energies' mean size. The clean slab has no moment in rev-vdW-DF2, but r²SCAN+rVV10 has a magnetic state that is 2 meV an atom lower, which isn't used.", "series": ["Thermal ALD on Rh(211) with O3, in which the metal's precursor changes", "Thermal ALD on Rh(211) from Rh(MeCp)(chd), in which the co-reactant changes", "Thermal ALD from Rh(MeCp)(chd) and O3, in which the film or its face changes"], "conditions": "Rh(MeCp)(chd) at 10 Pa for 2 s, then O3 at 100 Pa for 10 s, each followed by 5 s in vacuum.", "method": {"slab": "The slab was cut from the crystal at rev-vdW-DF2's lattice (a = 3.811 Å), and is 8.4 Å thick, with its lowest 50% of atoms held. It has (111) terraces three atoms wide, between (100) steps.", "dft": "Plane-wave PAW DFT in our DFT code. Each adsorbed fragment and each step was calculated alone on a slab about 11 to 14 Å wide. Learned potentials proposed poses and paths, and rev-vdW-DF2 gave the structures and the adsorbates' harmonic vibrations. r²SCAN+rVV10, optB88-vdW and RPBE are single points on those. optB88-vdW is close kin to rev-vdW-DF2, so their agreement shows little. RPBE has no dispersion, and can leave a molecule unbound on those structures, which acts as a false barrier to its landing, so its kinetics means little for bulky precursors. r²SCAN+rVV10 would make this slab a magnet, so for states with a moment it ran without spin, and rev-vdW-DF2's change with spin was added. ", "network": "The steps were listed by rule: the loss of each ligand, the scissions of small fragments, chosen transfers of H and of ligands, and the ways to volatile products. A step outside that list may be faster. A metal complex or silane that any of our cycles doses is taken only in the pose in which it lands, even where a step makes it on the face. Some have a form that is lower by 0.2 to about 2 eV, so such a step can be far too slow. A larger ligand breaks down only by the one or two routes that a rough search with the learned potential PET-MAD found easiest, and takes H in one order. That choice matters: for one Ru precursor, adding other cycles' carbon fragments cut the growth 7 to 600 times, and the precursor's own deposition thousands of times.", "rates": "Harmonic transition-state theory, on the adsorbates' own modes less a saddle's lowest, with those under 50 cm⁻¹ raised to that, and ideal gases with their full entropy. There's no tunnelling, and equivalent paths count once. Diffusion and a molecule's landing in its adsorbed state are assumed to have no barrier. An atom joins or leaves a solid, with no barrier, as a bare adatom. On a flat face a lone one usually lies well above the solid, so the last ligand may leave more easily at a real step or island. A metal atom can also do so with one of the face's O, as at a kink, and in a further run with one halogen. Either can give etching, which may or may not be real. Where DFT's layers of a compound film's own elements, or of Al or Zn, gather into islands, atoms also pass straight between those and the solids, which can speed etching as well as growth, though a step's values are a lone adatom's. Other atoms first have to leave theirs.", "simulation": "Our own mean-field rate equations, with 15 sites a nm² and nothing fitted to measurements, ran from the clean face for up to 100 cycles. Residues can go on building up for thousands, so even a growth that isn't marked as still changing may later fall, or stop. By-products never return, one with a metal, Si or B but no C or H leaves no faster than its vapour pressure in that functional allows (where it isn't also a reactant, and the calculated solids and 100 Pa of O2 can make it up; RPBE's is often many powers of ten above the others', and can give false etching), and the face keeps its structure. In a cycle, residues stay on top and block the face, and a solid that their chemical potentials favour is only noted. The precursor was also run by itself, on the steps that all its cycles on this face share, and once more with its metal's carbides, nitrides, oxides and phosphides free to grow and one atomic layer of the film within reach. Any carbon of its own can also become graphite, with no barrier, in a third such run, and in no other. In those three its own O, and its N except on a nitride, are crowded as its other fragments are. No other solid has a surface of its own, so the model can miss the growth of an oxide that ends a real window. The cycles ended sooner only where they repeated exactly, or were very slow to integrate. Any others are marked as still changing if their deposit varied by over 5% plus 0.005 atoms a nm² in the last 30, unless they swing. A swing's mean can depend on the time steps. Bare foreign adatoms that are under 1e-20 a site name no solid, unless the face also holds islands of them, or bare carbon chains.", "crowding": "A fragment's binding weakens as in DFT's layers of it, or of one with the same two or more atoms other than H, and steeply beyond the densest, which a small cell can make too sharp for a large ligand. Any other, and NH3, is raised by the layer's spreading pressure times its van der Waals footprint, and if it's volatile by at most its binding. Any attraction in DFT's layers is left out, unless single atoms gather into islands. A gas with a calculated vapour pressure counts as volatile above 1e-4 Pa, a sharp switch that can itself start or stop the growth. Only this cycle's own layers lend their curves, so another cycle on this face may crowd the same fragment differently. A molecule that may lie on top of the layer takes almost no room, so one that evaporates slowly can pile up past a layer. A metal complex's saddle is raised as its reactants are, and any other by the mean of its two sides. There are no hydrogen bonds between unlike species, so NH3 and H2O are hindered too much. In 5678 of our rev-vdW-DF2 calculations of a fragment or a saddle in a layer of another, made after this rule was chosen, the mean rise was 0.52 eV, and 0.80 eV by this rule, whose mean error was 0.50 eV (77% of the rises' mean size). 40% of those layers were of O, CO, Cl or F, and 75% on pure metals. A full layer can jam, since a step's products need their whole size in it, which can give a false lack of growth. Growth can be very sensitive to those sizes: making one residue 7% smaller cut one cycle's a hundredfold, and giving fragments that differ only in H their own sizes, in place of one, moved some onsets by over 200 K, in several functionals alike. The model also assumes that H crowds only H, that bare metal atoms crowd only each other, that a co-reactant's own O, N, halogen, Si, B, Al or Zn species crowd only each other (but for O beside a halide or oxide precursor), and that all the rest crowd each other. In DFT's layers those groups do crowd each other. The assumption stands in for a real layer's defects and for reactions on top of it, so the groups' amounts can add up to more than a real face holds. One further run has a single group. Where a layer was calculated in two cells, and its lone fragment binds more strongly in the wider one than in the narrower, that gain is left out, as is any smaller repulsion."}, "checks_against_measurements": ["This model missed our pass mark against published processes (70% of each outcome right, and temperatures within 50 K, better than guessing their median and 75% in order). So did an earlier version, whose cases guided its changes. It ran at its own doses, on flat faces, and is fitted to no case, but wasn't built blind to any. Growth counted, self-limited or not, at any temperature that the paper tried, unless one foreign solid stayed favoured. The figures are rev-vdW-DF2's. Its new cases are too few for a pass. Of 6 processes that grew the metal, it grew it in 3, but all of those are just old cases with one more dose. In 6 that grew an oxide or a nitride, it grew no metal, but nothing else either. For 7 precursors, its temperatures of decomposition were a mean 219 K from the published ones (42% of the absolute temperature; +162 K with its sign), or 120 K (23%; +40 K) if their carbon can become graphite, against 85 K for guessing their median. Many of the published ones are only upper bounds, and one is disputed. On the old cases, which are no test of the changes, it grew the metal in 19 of the 24 that did (RPBE in 4, and rev-vdW-DF2 in 2 if every adsorbate crowds every other), and wrongly in 3 of the 11 that didn't. It was off by 78 K (16%; +58 K) in 18 lowest reported temperatures of growth, against 47 K for guessing, and by 267 K (50%; +255 K) in 8 of decomposition, or 126 K (24%; +37 K) with graphite, against 86 K. Temperatures outside 50 to 650 °C count as those ends, and without graphite 9 of the 15 precursors didn't decompose below 650 °C. Most of the processes that grew the metal burn the ligands of Ru, Rh or Ir, and none confirms the model's growth from a chloride, or of a silicide or an aluminide.", "Against the tabulated enthalpies of 26 whole reactions of 12 precursors (halides, carbonyls and RuO₄), for each molecule of precursor, the mean absolute error was 1.57 eV (47% of the mean size) in rev-vdW-DF2, 1.59 (47%) in r²SCAN+rVV10, 1.94 (57%) in optB88-vdW and 1.76 (52%) in RPBE. Every one was too far uphill in every method, so the methods' spread doesn't show this error. VASP repeated three of them in all but RPBE, and was a further 0.05 to 0.36 eV uphill (2% to 13% of the error). In rev-vdW-DF2, 93 differences between them of over 0.3 eV (5.1 on average) were 15% off, and 95% had the right sign. So rev-vdW-DF2 missed our pass mark (0.5 eV and 15%). For 3 that burn two precursors' ligands, the mean absolute error was 5.53 eV (8.9% of the mean size) in rev-vdW-DF2, 4.46 (7.1%) in r²SCAN+rVV10, 5.67 (9.1%) in optB88-vdW and 4.88 (7.8%) in RPBE. So rev-vdW-DF2 missed our pass mark (the same).", "Against 15 barriers of small molecules on Ru, Rh, Ir and NiAl, derived from measurements (three are those of functionals that match molecular beams, one of them RPBE), the mean absolute error was 0.41 eV (46% of the mean size) in rev-vdW-DF2, 0.50 (55%) in r²SCAN+rVV10, 0.35 (39%) in optB88-vdW and 0.16 (18%) in RPBE. On average rev-vdW-DF2 put the 7 from the gas 0.56 eV (77%) too low, the 5 splittings on the surface 0.29 eV (31%) too low and the 3 recombinations 0.28 eV (22%) too high. In rev-vdW-DF2, 29 differences between them of over 0.2 eV (0.87 on average) were 58% off, and 86% had the right sign. So rev-vdW-DF2 missed our pass mark (0.2 eV and 25%, with differences under 50% off and 85% right in sign). RPBE met it. Trends between faces are barely tested. No measured case had a halogen, a precursor or a large ligand, or was on Mo or a silicide.", "Against 9 binding energies of H, O and small molecules on Ru, Rh and Ir, derived from measurements, the mean absolute error was 0.33 eV (29% of the mean size) in rev-vdW-DF2, 0.49 (43%) in r²SCAN+rVV10, 0.33 (29%) in optB88-vdW and 0.29 (25%) in RPBE. In rev-vdW-DF2, all of them were too strong. RPBE's error is mostly that of NH₃ and two alkanes, which it binds too weakly or not at all. In rev-vdW-DF2, 7 differences between them of over 0.2 eV (0.61 on average) were 25% off, and 100% had the right sign. So rev-vdW-DF2 missed our pass mark (0.2 eV and 25%, with differences under 50% off and 85% right in sign). Trends between faces are barely tested. No measured case had a halogen, a precursor or a large ligand, or was on Mo or a compound."], "this_network": {"fragments": 103, "steps": {"with a saddle": 180, "with no saddle on their lowest proposed path": 3, "with an estimated top": 1}, "layers": 12}, "how_steps_are_given": "Each functional's list is the reaction energy and the barrier (electronic, in eV), and log10 of the rate constant per second at 200, 300 and 400 °C. All are for the bare face, and count from reactants that lie apart, so crowding changes them. A rate is the constant times each reactant's coverage, and a landing's is for one site at its dose's pressure. The bonds and the prefactor are rev-vdW-DF2's, and the prefactor goes with the electronic barrier at 300 °C. The lists of fastest steps rank only scissions, chosen transfers and desorption, and not additions or most other reverse steps, which may be faster.", "cycle": {"simulation": "rev-vdW-DF2's at 275 °C", "outcome": "self-limited growth", "its last cycle's balance for each Rh atom, to two figures, without traces but with side reactions, which an endless supply of gas can make huge": "Rh(MeCp)(chd)(g) + 10000 O3(g) → Rh(s) + 0.5 cyclo[C(CH2)CHCHCHCH](g) + 0.92 C6H6(g) + 3.3 CO2(g) + 0.15 CO(g) + 0.24 H2(g) + 16000 O2(g) + 3 H2O(g)", "doubt": "For its gases to leave at 275 °C, the model's crowding has to weaken their binding: cyclo[C(CH2)CHCHCHCH]'s by at least 1.6 eV. On a real face they may stay, or react in another way.", "route": "One closed route along that cycle's net flows, for one unit of Rh. Others run beside it, so its net reaction needn't be the balance.", "net": {"reaction": "Rh(MeCp)(chd)(g) + 33/2 O3(g) → Rh(s) + C6H6(g) + 6 CO2(g) + 33/2 O2(g) + 9/2 H2O(g)", "electronic energy, and free energy at 200, 300 and 400 °C with each gas at 1 bar, in eV": {"rev-vdW-DF2": [-56.49, -63.51, -65.03, -66.51], "r²SCAN+rVV10": [-64.23, -71.25, -72.77, -74.25], "optB88-vdW": [-57.44, -64.46, -65.98, -67.46], "RPBE": [-58.85, -65.87, -67.39, -68.87]}, "agreement": "The functionals agree on the sign at 300 °C, where they differ by up to 7.74 eV, or 11% of its mean size.", "by_other_methods": {"about": "Enthalpy at 298 K, partly from measurement. The gases and the solid's free atoms are in each method, in Gaussians, with rev-vdW-DF2's vibrations. The atoms condense by their elements' measured enthalpies of sublimation (CRC Handbook, 2000), and a compound forms from its elements in rev-vdW-DF2. It has no spin–orbit coupling, whose lowering of a heavy atom would put deposition further downhill. No rate or simulation uses it. Against the tabulated enthalpies of 12 reductions of gaseous halides and oxides by H₂, the mean absolute error was 0.46 eV (20% of the mean size) in ωB97M-V, 0.55 (23%) in ωB97M(2) and 0.35 (15%) in CCSD(T). So ωB97M-V missed our pass mark (0.5 eV and 15%). On the 26 reactions by which the slabs' methods were checked, the mean absolute error was 0.72 eV (21% of the mean size) in ωB97M-V, 0.85 (25%) in ωB97M(2) and 0.32 (9.4%) in CCSD(T). On the 3 that burn ligands, the mean absolute error was 1.68 eV (2.7% of the mean size) in ωB97M-V, 1.68 (2.7%) in ωB97M(2) and 0.32 (2.1%) in CCSD(T) (on the 1 that gave a value). No scored case had Rh or Ir.", "enthalpy_at_25_°C_eV": {"CCSD(T)": -62.54, "ωB97M-V": -67.91, "ωB97M(2)": -66.63}}}, "doses": [{"dose": "Rh(MeCp)(chd)", "sum": "Rh(MeCp)(chd)(g) + 5 O* → Rh(s) + C6H6(g) + CCHCHCHC* + CO2(g) + 3 H2O(g)", "steps": [{"step": "Rh(MeCp)(chd)(g) → Rh(MeCp)(chd)*", "rev-vdW-DF2": [-3.31, 0.0, 3.7, 3.7, 3.6], "r²SCAN+rVV10": [-3.96, 0.0, 3.7, 3.7, 3.6], "optB88-vdW": [-3.23, 0.0, 3.7, 3.7, 3.6], "RPBE": [0.03, 0.03, -2.2, -2.2, -2.2]}, {"step": "Rh(MeCp)(chd)* → Rh(chd)* + (MeCp)*", "note": "Its top is the highest of several saddles.", "rev-vdW-DF2": [-1.84, 0.05, 12.4, 12.4, 12.5], "r²SCAN+rVV10": [-1.82, 0.05, 12.3, 12.4, 12.5], "optB88-vdW": [-1.88, 0.04, 12.4, 12.5, 12.5], "RPBE": [-2.44, 0.02, 12.6, 12.6, 12.7], "bonds_at_the_saddle": "Rh–C 2.21 Å", "log10_prefactor": 12.8}, {"step": "Rh(chd)* → Rh(cyclo[CH2CHCHCHCHCH])* + H*", "rev-vdW-DF2": [-0.44, 0.32, 10.6, 11.0, 11.3], "r²SCAN+rVV10": [-0.55, 0.3, 10.8, 11.2, 11.5], "optB88-vdW": [-0.35, 0.41, 9.7, 10.3, 10.7], "RPBE": [-0.31, 0.42, 9.5, 10.1, 10.6], "bonds_at_the_saddle": "C–H 1.46 Å", "log10_prefactor": 13.8}, {"step": "Rh(cyclo[CH2CHCHCHCHCH])* → Rh* + cyclo[CH2CHCHCHCHCH]*", "rev-vdW-DF2": [0.07, 0.62, 6.4, 7.5, 8.3], "r²SCAN+rVV10": [0.1, 0.65, 6.0, 7.2, 8.0], "optB88-vdW": [0.05, 0.59, 6.7, 7.8, 8.5], "RPBE": [0.08, 0.61, 6.4, 7.5, 8.3], "bonds_at_the_saddle": "Rh–C 3.25 Å", "log10_prefactor": 12.9}, {"step": "cyclo[CH2CHCHCHCHCH]* → C6H6* + H*", "rev-vdW-DF2": [-0.6, 0.38, 10.1, 10.6, 11.0], "r²SCAN+rVV10": [-0.7, 0.34, 10.5, 10.9, 11.3], "optB88-vdW": [-0.55, 0.46, 9.2, 9.8, 10.3], "RPBE": [-0.49, 0.5, 8.7, 9.5, 10.1], "bonds_at_the_saddle": "C–H 1.44 Å", "log10_prefactor": 13.9}, {"step": "(MeCp)* → cyclo[C(CH2)CHCHCHCH]* + H*", "rev-vdW-DF2": [-0.31, 0.41, 9.5, 10.0, 10.4], "r²SCAN+rVV10": [-0.43, 0.33, 10.4, 10.7, 11.0], "optB88-vdW": [-0.26, 0.5, 8.5, 9.2, 9.7], "RPBE": [0.0, 0.62, 7.2, 8.1, 8.8], "bonds_at_the_saddle": "C–H 1.46 Å", "log10_prefactor": 13.6}, {"step": "cyclo[C(CH2)CHCHCHCH]* → cyclo[C(CH)CHCHCHCH]* + H*", "rev-vdW-DF2": [0.32, 0.77, 5.9, 7.1, 7.9], "r²SCAN+rVV10": [0.23, 0.75, 6.0, 7.2, 8.0], "optB88-vdW": [0.44, 0.87, 4.8, 6.2, 7.1], "RPBE": [0.47, 0.86, 4.9, 6.2, 7.2], "bonds_at_the_saddle": "C–H 1.68 Å", "log10_prefactor": 13.8}, {"step": "C6H6* → C6H6(g)", "rev-vdW-DF2": [2.54, 2.54, -9.5, -4.9, -1.7], "r²SCAN+rVV10": [2.94, 2.94, -13.8, -8.4, -4.6], "optB88-vdW": [2.4, 2.4, -8.0, -3.7, -0.6], "RPBE": [0.98, 0.98, 7.2, 8.9, 10.1], "log10_prefactor": 17.5}, {"step": "cyclo[C(CH)CHCHCHCH]* → cyclo[C(C)CHCHCHCH]* + H*", "rev-vdW-DF2": [-0.41, 0.21, 11.8, 12.0, 12.2], "r²SCAN+rVV10": [-0.46, 0.21, 11.8, 12.0, 12.2], "optB88-vdW": [-0.39, 0.26, 11.3, 11.6, 11.8], "RPBE": [-0.4, 0.24, 11.5, 11.8, 12.0], "bonds_at_the_saddle": "C–H 1.53 Å", "log10_prefactor": 13.9}, {"step": "Rh* → Rh(s)", "reaction_energy_eV": {"rev-vdW-DF2": -0.4, "r²SCAN+rVV10": -0.39, "optB88-vdW": -0.38, "RPBE": -0.34}}, {"step": "cyclo[C(C)CHCHCHCH]* + O* → cyclo[C(CO)CHCHCHCH]*", "rev-vdW-DF2": [0.15, 1.03, 1.7, 3.6, 4.9], "r²SCAN+rVV10": [0.17, 1.01, 1.9, 3.7, 5.1], "optB88-vdW": [0.14, 1.08, 1.1, 3.1, 4.6], "RPBE": [0.08, 1.27, -0.9, 1.5, 3.1], "bonds_at_the_saddle": "O–C 1.99 Å", "log10_prefactor": 12.6}, {"step": "cyclo[C(CO)CHCHCHCH]* → cyclo[CCHCHCHCH]* + CO*", "rev-vdW-DF2": [-0.65, 0.7, 6.5, 7.8, 8.7], "r²SCAN+rVV10": [-0.81, 0.71, 6.4, 7.7, 8.6], "optB88-vdW": [-0.62, 0.7, 6.5, 7.8, 8.7], "RPBE": [-0.57, 0.76, 5.9, 7.3, 8.3], "bonds_at_the_saddle": "C–C 1.75 Å", "log10_prefactor": 14.0}, {"step": "cyclo[CCHCHCHCH]* → cyclo[CCCHCHCH]* + H*", "rev-vdW-DF2": [0.24, 0.83, 5.5, 6.8, 7.7], "r²SCAN+rVV10": [0.27, 0.91, 4.6, 6.1, 7.1], "optB88-vdW": [0.27, 0.9, 4.8, 6.2, 7.3], "RPBE": [0.31, 0.83, 5.5, 6.8, 7.8], "bonds_at_the_saddle": "C–H 1.57 Å", "log10_prefactor": 14.1}, {"step": "cyclo[CCCHCHCH]* → CCHCHCHC*", "rev-vdW-DF2": [-1.0, 0.44, 9.0, 9.8, 10.3], "r²SCAN+rVV10": [-1.07, 0.44, 9.1, 9.8, 10.4], "optB88-vdW": [-1.0, 0.48, 8.6, 9.4, 10.0], "RPBE": [-1.07, 0.36, 9.9, 10.5, 10.9], "bonds_at_the_saddle": "C–C 1.85 Å", "log10_prefactor": 13.7}, {"step": "CO* + O* → CO2*", "rev-vdW-DF2": [0.62, 1.23, -1.0, 1.3, 2.9], "r²SCAN+rVV10": [0.47, 1.14, -0.1, 2.0, 3.5], "optB88-vdW": [0.7, 1.29, -1.7, 0.7, 2.4], "RPBE": [1.05, 1.63, -5.2, -2.2, -0.1], "bonds_at_the_saddle": "C–O 1.89 Å", "log10_prefactor": 12.1}, {"step": "CO2* → CO2(g)", "rev-vdW-DF2": [0.69, 0.69, 9.2, 10.5, 11.4], "r²SCAN+rVV10": [1.05, 1.05, 5.5, 7.4, 8.7], "optB88-vdW": [0.61, 0.61, 10.0, 11.2, 11.9], "RPBE": [-0.37, 0.0, 13.0, 13.1, 13.1], "log10_prefactor": 16.6}, {"step": "H* + O* → OH*", "times": "6", "rev-vdW-DF2": [-0.11, 0.82, 5.0, 6.4, 7.4], "r²SCAN+rVV10": [-0.13, 0.86, 4.5, 6.1, 7.1], "optB88-vdW": [-0.13, 0.88, 4.3, 5.9, 7.0], "RPBE": [-0.14, 0.95, 3.6, 5.3, 6.5], "bonds_at_the_saddle": "O–H 1.46 Å", "log10_prefactor": 13.6}, {"step": "2 OH* → H2O* + O*", "times": "3", "rev-vdW-DF2": [0.6, 0.68, 6.3, 7.4, 8.1], "r²SCAN+rVV10": [0.72, 0.75, 5.6, 6.7, 7.6], "optB88-vdW": [0.62, 0.68, 6.3, 7.3, 8.1], "RPBE": [0.54, 0.8, 5.0, 6.3, 7.2], "bonds_at_the_saddle": "O–H 1.30 Å, H–O 1.16 Å", "log10_prefactor": 13.3}, {"step": "H2O* → H2O(g)", "times": "3", "rev-vdW-DF2": [0.65, 0.65, 8.3, 9.4, 10.0], "r²SCAN+rVV10": [0.8, 0.8, 6.8, 8.1, 8.9], "optB88-vdW": [0.65, 0.65, 8.3, 9.3, 10.0], "RPBE": [0.23, 0.23, 12.8, 13.0, 13.1], "log10_prefactor": 15.1}]}, {"dose": "O3", "sum": "CCHCHCHC* + 33/2 O3(g) → 5 CO2(g) + 33/2 O2(g) + 3/2 H2O(g) + 5 O*", "steps": [{"step": "CCHCHCHC* → CHCHC* + CHC*", "rev-vdW-DF2": [-0.08, 1.17, 1.4, 3.5, 5.0], "r²SCAN+rVV10": [-0.24, 1.15, 1.6, 3.7, 5.1], "optB88-vdW": [-0.01, 1.24, 0.7, 2.9, 4.4], "RPBE": [-0.09, 1.22, 0.9, 3.0, 4.6], "bonds_at_the_saddle": "C–C 2.01 Å", "log10_prefactor": 13.8}, {"step": "O3(g) → O3*", "times": "33/2", "rev-vdW-DF2": [-3.05, 0.0, 5.1, 5.0, 5.0], "r²SCAN+rVV10": [-3.37, 0.0, 5.1, 5.0, 5.0], "optB88-vdW": [-3.12, 0.0, 5.1, 5.0, 5.0], "RPBE": [-2.37, 0.0, 5.1, 5.0, 5.0]}, {"step": "O3* → O2* + O*, with no saddle by assumption", "times": "33/2", "note": "Many starts of O3* fell apart as they relaxed on the learned potential PET-MAD, so the simulation lets it split and rejoin with no saddle, beside any path that has one. DFT didn't test that.", "reaction_energy_eV": {"rev-vdW-DF2": -2.81, "r²SCAN+rVV10": -2.96, "optB88-vdW": -2.83, "RPBE": -2.73}}, {"step": "CHCHC* + O* → CHCHCO*", "rev-vdW-DF2": [0.47, 1.35, -1.5, 0.9, 2.7], "r²SCAN+rVV10": [0.49, 1.38, -1.9, 0.7, 2.5], "optB88-vdW": [0.41, 1.37, -1.8, 0.7, 2.5], "RPBE": [0.44, 1.55, -3.6, -0.8, 1.2], "bonds_at_the_saddle": "C–O 1.95 Å", "log10_prefactor": 12.8}, {"step": "CHCHCO* → C2H2* + CO*", "rev-vdW-DF2": [-1.02, 0.44, 9.1, 9.8, 10.4], "r²SCAN+rVV10": [-1.07, 0.43, 9.2, 9.9, 10.5], "optB88-vdW": [-0.97, 0.51, 8.3, 9.2, 9.9], "RPBE": [-1.09, 0.49, 8.6, 9.4, 10.0], "bonds_at_the_saddle": "C–C 1.77 Å", "log10_prefactor": 13.7}, {"step": "C2H2* → CHC* + H*", "rev-vdW-DF2": [-0.43, 0.21, 12.4, 12.6, 12.7], "r²SCAN+rVV10": [-0.5, 0.18, 12.7, 12.8, 12.9], "optB88-vdW": [-0.37, 0.28, 11.5, 11.9, 12.1], "RPBE": [-0.44, 0.2, 12.4, 12.6, 12.7], "bonds_at_the_saddle": "C–H 1.55 Å", "log10_prefactor": 14.4}, {"step": "CHC* + O* → CHCO*", "times": "2", "rev-vdW-DF2": [0.33, 1.75, -5.6, -2.4, -0.1], "r²SCAN+rVV10": [0.32, 1.8, -6.2, -2.8, -0.5], "optB88-vdW": [0.32, 1.77, -5.8, -2.5, -0.2], "RPBE": [0.39, 1.92, -7.5, -3.9, -1.4], "bonds_at_the_saddle": "C–O 1.99 Å", "log10_prefactor": 13.0}, {"step": "CHCO* → CO* + CH*", "times": "2", "rev-vdW-DF2": [-0.8, 0.64, 7.1, 8.3, 9.1], "r²SCAN+rVV10": [-0.82, 0.8, 5.5, 6.9, 8.0], "optB88-vdW": [-0.8, 0.64, 7.1, 8.3, 9.1], "RPBE": [-1.05, 0.3, 10.8, 11.3, 11.7], "bonds_at_the_saddle": "C–C 1.64 Å", "log10_prefactor": 13.9}, {"step": "O2* → O2(g)", "times": "33/2", "rev-vdW-DF2": [2.22, 2.22, -6.6, -2.6, 0.2], "r²SCAN+rVV10": [2.15, 2.15, -5.9, -2.0, 0.7], "optB88-vdW": [2.24, 2.24, -6.9, -2.8, 0.0], "RPBE": [1.64, 1.64, -0.4, 2.5, 4.5], "log10_prefactor": 16.9}, {"step": "CH* + O* → HCO*", "times": "2", "rev-vdW-DF2": [0.38, 1.07, 1.2, 3.2, 4.6], "r²SCAN+rVV10": [0.35, 1.11, 0.8, 2.8, 4.3], "optB88-vdW": [0.37, 1.05, 1.4, 3.3, 4.7], "RPBE": [0.5, 1.2, -0.2, 2.0, 3.6], "bonds_at_the_saddle": "C–O 1.87 Å", "log10_prefactor": 12.6}, {"step": "HCO* → CO* + H*", "times": "2", "rev-vdW-DF2": [-0.99, 0.09, 13.0, 13.1, 13.1], "r²SCAN+rVV10": [-0.93, 0.09, 13.0, 13.1, 13.1], "optB88-vdW": [-1.05, 0.11, 12.9, 13.0, 13.1], "RPBE": [-1.36, 0.05, 13.0, 13.1, 13.1], "bonds_at_the_saddle": "C–H 1.42 Å", "log10_prefactor": 13.9}, {"step": "CO* + O* → CO2*", "times": "5", "values": "as above"}, {"step": "CO2* → CO2(g)", "times": "5", "values": "as above"}, {"step": "H* + O* → OH*", "times": "3/2", "values": "as above"}, {"step": "OH* + H* → H2O*", "times": "3/2", "rev-vdW-DF2": [0.49, 1.13, 2.1, 4.1, 5.5], "r²SCAN+rVV10": [0.58, 1.23, 1.0, 3.2, 4.7], "optB88-vdW": [0.49, 1.18, 1.5, 3.6, 5.1], "RPBE": [0.4, 1.26, 0.7, 2.9, 4.5], "bonds_at_the_saddle": "O–H 1.38 Å", "log10_prefactor": 14.0}, {"step": "H2O* → H2O(g)", "times": "3/2", "values": "as above"}]}]}, "competing_reactions": {"fastest_steps_of_each_reactant_and_ligand": {"Rh(MeCp)(chd)*": [{"step": "Rh(MeCp)(chd)* → Rh(chd)* + (MeCp)*", "values": "as above"}, {"step": "Rh(MeCp)(chd)* → Rh(cyclo[CH2CHCHCHCHCH])(MeCp)* + H*", "note": "Its top is the highest of several saddles.", "rev-vdW-DF2": [-1.94, 0.25, 10.4, 10.9, 11.2], "r²SCAN+rVV10": [-2.05, 0.36, 9.2, 9.9, 10.4], "optB88-vdW": [-1.89, 0.22, 10.7, 11.2, 11.5], "RPBE": [-2.2, 0.0, 13.0, 13.1, 13.1], "bonds_at_the_saddle": "C–H 1.11 Å", "log10_prefactor": 13.1}, {"step": "Rh(MeCp)(chd)* → Rh(MeCp)* + chd*", "note": "Its top is the highest of several saddles.", "rev-vdW-DF2": [-1.98, 0.25, 10.3, 10.8, 11.2], "r²SCAN+rVV10": [-2.0, 0.36, 9.2, 9.9, 10.4], "optB88-vdW": [-2.03, 0.22, 10.7, 11.1, 11.4], "RPBE": [-2.69, 0.0, 13.0, 13.1, 13.1], "bonds_at_the_saddle": "Rh–C 2.13 Å", "log10_prefactor": 13.1}, {"step": "Rh(MeCp)(chd)* → Rh(MeCp)(chd)(g)", "rev-vdW-DF2": [3.31, 3.31, -16.6, -10.4, -6.1], "r²SCAN+rVV10": [3.96, 3.96, -23.6, -16.1, -10.9], "optB88-vdW": [3.23, 3.23, -15.8, -9.7, -5.5], "RPBE": [-0.03, 0.0, 13.0, 13.1, 13.1], "log10_prefactor": 18.7}], "O3*": [{"step": "O3* → O2* + O*", "note": "Its lowest proposed path had no saddle. Any further barrier is the height of a pose on that path over the lowest one.", "rev-vdW-DF2": [-2.81, 0.03, 11.3, 11.3, 11.4], "r²SCAN+rVV10": [-2.96, 0.0, 13.0, 13.1, 12.9], "optB88-vdW": [-2.83, 0.03, 11.2, 11.3, 11.3], "RPBE": [-2.73, 0.51, 6.2, 7.2, 7.8], "log10_prefactor": 11.6}, {"step": "O3* → O3(g)", "rev-vdW-DF2": [3.05, 3.05, -16.2, -10.7, -6.8], "r²SCAN+rVV10": [3.37, 3.37, -19.6, -13.5, -9.2], "optB88-vdW": [3.12, 3.12, -17.0, -11.4, -7.4], "RPBE": [2.37, 2.37, -9.0, -4.7, -1.8], "log10_prefactor": 16.1}], "(MeCp)*": [{"step": "(MeCp)* → cyclo[C(CH2)CHCHCHCH]* + H*", "values": "as above"}, {"step": "(MeCp)* + O* → cyclo[C(CH2)CHCHCHCH]* + OH*", "rev-vdW-DF2": [-0.42, 1.03, 2.8, 4.5, 5.7], "r²SCAN+rVV10": [-0.56, 1.02, 2.9, 4.6, 5.8], "optB88-vdW": [-0.39, 1.09, 2.2, 4.0, 5.2], "RPBE": [-0.14, 1.32, -0.3, 1.9, 3.5], "bonds_at_the_saddle": "C–H 1.35 Å, H–O 1.40 Å", "log10_prefactor": 13.5}], "chd*": [{"step": "chd* → cyclo[CH2CHCHCHCHCH]* + H*", "rev-vdW-DF2": [-0.32, 0.42, 9.5, 10.1, 10.5], "r²SCAN+rVV10": [-0.4, 0.4, 9.8, 10.3, 10.6], "optB88-vdW": [-0.24, 0.52, 8.5, 9.2, 9.7], "RPBE": [-0.09, 0.6, 7.6, 8.5, 9.1], "bonds_at_the_saddle": "C–H 1.46 Å", "log10_prefactor": 13.8}, {"step": "chd* → chd(g)", "rev-vdW-DF2": [2.94, 2.94, -13.0, -7.6, -3.9], "r²SCAN+rVV10": [3.33, 3.33, -17.1, -11.1, -6.8], "optB88-vdW": [2.88, 2.88, -12.4, -7.2, -3.5], "RPBE": [1.52, 1.52, 2.1, 4.8, 6.7], "log10_prefactor": 18.2}]}, "the_precursor_alone": {"about": "One dose and purge of the precursor on the clean face at 400 °C, in rev-vdW-DF2's simulation.", "gases_given_off_less_taken_up_per_nm2": {"H2(g)": 24, "Rh(MeCp)(chd)(g)": -14, "C6H6(g)": 12, "cyclo[C(CH2)CHCHCHCH](g)": 12, "chd(g)": 0.57}, "left_on_each_nm2": {"CCHCHCHC*": 3.0, "C*": 1.0, "C2*": 0.44, "CHCHC*": 0.056}, "doubt": "For its gases to leave at 400 °C, the model's crowding has to weaken their binding: cyclo[C(CH2)CHCHCHCH]'s by at least 1.1 eV. On a real face they may stay, or react in another way.", "one_of_its_routes": "Rh(MeCp)(chd)(g) → Rh(s) + cyclo[C(CH2)CHCHCHCH](g) + C6H6(g) + 3/2 H2(g)", "steps": [{"step": "Rh(MeCp)(chd)(g) → Rh(MeCp)(chd)*", "values": "as above"}, {"step": "Rh(MeCp)(chd)* → Rh(chd)* + (MeCp)*", "values": "as above"}, {"step": "Rh(chd)* → Rh(cyclo[CH2CHCHCHCHCH])* + H*", "values": "as above"}, {"step": "Rh(cyclo[CH2CHCHCHCHCH])* → Rh* + cyclo[CH2CHCHCHCHCH]*", "values": "as above"}, {"step": "cyclo[CH2CHCHCHCHCH]* → C6H6* + H*", "values": "as above"}, {"step": "(MeCp)* → cyclo[C(CH2)CHCHCHCH]* + H*", "values": "as above"}, {"step": "cyclo[C(CH2)CHCHCHCH]* → cyclo[C(CH2)CHCHCHCH](g)", "rev-vdW-DF2": [3.72, 3.72, -20.9, -14.1, -9.3], "r²SCAN+rVV10": [4.19, 4.19, -25.9, -18.2, -12.8], "optB88-vdW": [3.58, 3.58, -19.4, -12.8, -8.3], "RPBE": [2.05, 2.05, -3.1, 0.6, 3.2], "log10_prefactor": 18.6}, {"step": "C6H6* → C6H6(g)", "values": "as above"}, {"step": "2 H* → H2*, with no saddle by assumption", "times": "3/2", "note": "Many starts of H2* fell apart as they relaxed on the learned potential PET-MAD, so the simulation lets it split and rejoin with no saddle, beside any path that has one. DFT didn't test that.", "reaction_energy_eV": {"rev-vdW-DF2": 0.54, "r²SCAN+rVV10": 0.6, "optB88-vdW": 0.52, "RPBE": 0.48}}, {"step": "H2* → H2(g)", "times": "3/2", "rev-vdW-DF2": [0.59, 0.59, 8.3, 9.3, 10.0], "r²SCAN+rVV10": [0.75, 0.75, 6.5, 7.8, 8.7], "optB88-vdW": [0.52, 0.52, 9.0, 9.8, 10.4], "RPBE": [0.38, 0.38, 10.5, 11.1, 11.5], "log10_prefactor": 14.4}, {"step": "Rh* → Rh(s)", "values": "as above"}]}, "by_thermodynamics": {"about": "Each reactant's most favourable overall reaction by itself or with the film, whatever its rate, among the calculated solids and this network's gases, by rev-vdW-DF2's free energy at 300 °C.", "Rh(MeCp)(chd)": {"reaction": "Rh(MeCp)(chd)(g) → Rh(s) + 33/4 C(s) + 15/4 CH4(g)", "electronic energy, and free energy at 200, 300 and 400 °C with each gas at 1 bar, in eV": {"rev-vdW-DF2": [-4.95, -6.7, -7.03, -7.34], "r²SCAN+rVV10": [-5.11, -6.86, -7.19, -7.49], "optB88-vdW": [-5.15, -6.9, -7.22, -7.53], "RPBE": [-4.02, -5.77, -6.1, -6.41]}, "agreement": "The functionals agree on the sign at 300 °C, where they differ by up to 1.12 eV, or 16% of its mean size."}, "O3": {"reaction": "3/2 Rh(s) + O3(g) → 3/2 RhO2(s)", "electronic energy, and free energy at 200, 300 and 400 °C with each gas at 1 bar, in eV": {"rev-vdW-DF2": [-5.55, -4.43, -4.21, -3.99], "r²SCAN+rVV10": [-6.35, -5.22, -5.01, -4.79], "optB88-vdW": [-5.94, -4.82, -4.6, -4.38], "RPBE": [-4.22, -3.1, -2.88, -2.67]}, "agreement": "The functionals agree on the sign at 300 °C, where they differ by up to 2.13 eV, or 51% of its mean size."}}, "decomposition_in_the_gas": {"method": "Single points in Gaussian bases in our DFT code, on PBE0-D3(BJ) structures, for the single steps that a search with the learned potential OrbMol-v2 found likeliest. Saddles have transition-state theory's rates, and bonds that break without one a ceiling, from rejoining at every collision. The rates are for 10 Pa of the vapour in 100 Pa of N2, and are forward ones alone, so less is lost where the products rejoin. Surfaces, chains and routes of several steps aren't counted, and can be far faster. Against 5 measured rates of silanes' and aluminium alkyls' eliminations at high pressure, the rates were off by a mean factor of 18.1 in ωB97M-V, 19.8 in PBE0-D3(BJ) and 86.0 in r²SCAN-D4. As free-energy barriers, in ωB97M-V, 8 differences between them of over 0.2 eV (0.68 on average) were 29% off, and 100% had the right sign. So ωB97M-V missed our pass mark (tenfold, with differences under 50% off and 85% right in sign). No transition metal's rate was checked, nor the slowing at low pressure. These rates aren't in the simulation.", "Rh(MeCp)(chd)": {"fastest_at_400_°C": "Rh(MeCp)(chd) → Rh(MeCp) + chd", "doubts": ["A cyclic diene can pass its hydrogens to the metal and on to another ligand, or lose them as H2, in several steps, which the total lacks.", "Some of these results are doubtful; see the notes after them."], "log10 of a ceiling on the calculated channels' forward rate per second at 200, 300 and 400 °C": {"ωB97M-V": [-13.5, -7.5, -3.3], "PBE0-D3(BJ)": [-15.7, -9.3, -4.8], "r²SCAN-D4": [-18.0, -11.2, -6.4], "ωB97M(2)": [-20.7, -13.4, -8.3], "CCSD(T)": [-19.2, -12.2, -7.3]}, "notes_on_the_results": {"doubts": ["The fastest channel, Rh(MeCp)(chd) → Rh(MeCp) + chd, needs a change of spin, so its real rate may be lower by many powers of ten.", "ωB97M-V's energy of Rh(MeCp)(chd) → Rh(MeCp) + chd is 52 kJ/mol below CCSD(T)'s 373 (both electronic), so the main value is unsure."]}}, "O3": {"fastest_at_400_°C": "O3 → O2 + O", "log10 of a ceiling on the calculated channels' forward rate per second at 200, 300 and 400 °C": {"ωB97M-V": [0.5, 1.8, 2.7], "PBE0-D3(BJ)": [0.5, 1.8, 2.7], "r²SCAN-D4": [-1.4, 0.2, 1.4], "ωB97M(2)": [0.3, 1.6, 2.5], "CCSD(T)": [-1.6, 0.1, 1.3]}}}}, "simulated_growth": {"about": "Simulated every 25 °C. Growth is the metal's atoms a nm² in the last cycle, and counts from 0.15. It's unlimited, as in chemical vapour deposition, if it's over 30 or if a dose of the precursor by itself still deposits over a quarter as much after 200 to 1,900 s of it, on the shared steps, which lack any traps or routes that this cycle's add. That deposit may then still be changing, by tenfold or more. What one reactant deposits otherwise is named at about that share, and etching is a net loss of the metal. Such rates assume an endless supply of gas. Self-limited growth needn't be saturated, since the cycle may clear the residues that stop a reactant by itself. A window is where growth is self-limited, the metal's share of the deposit is within 9 at.% of the film's, the precursor doesn't go on depositing with its residues, and no foreign solid is named. One is named only if it's favoured at the end of every dose (in unlimited growth, of the precursor's), among the elements and the incomplete set of compounds, nearly all binary, that were calculated. The face also has to hold over one atom a nm² of each of its foreign elements, even if only in whole ligands, so a solid may be favoured within a window too. Of several, the one that gains most for each of its atoms is named, though another may be more stable. Where the cycles swing, and no solid passes that test in all of them, one that passes it in over half of them is named. Wherever growth passed those tests as self-limited, up to five cycles were also run with the precursor's dose 100 times as long, and likewise with that of any co-reactant with Al or Zn. The precursor's part of a deposit is its metal, and that co-reactant's is all the rest. Unless that part was then under 4.5 atoms a nm², or under 7.5 times the usual growth, whole runs followed with the dose 10 and 100 times as long, and one that swings gives its mean. A rise from one length to the next is steep if each usual dose's length adds over 0.15 atoms a nm², and over a quarter of the usual growth. Growth doesn't count as self-limited where that part passes 45 atoms a nm² (80 for the precursor on a metal, with a co-reactant of Si or B, or with one of Al or Zn where the precursor alone deposits under 0.15) with or after a steep rise, even if it then levels off. Where the hundredfold dose gave under 45, but over 13.5 and over 22.5 times the usual growth, a dose 1,000 times as long was run too, which counts only if its own rise is steep. All those runs start from the clean face, which a longer dose can poison sooner, so a rise can be missed. The amounts are given up to 400 °C, and not for the further runs. All four functionals put every checked deposition from a halide, a carbonyl or RuO4 too far uphill, by about half of its enthalpy's mean size, so a lack of growth, or etching, may be false even where they agree.", "doubt": "In the model all sites are alike, and each fragment and top has the best place that was found, so on this face every site can act as the step's edge, and the terraces have no paths of their own. As the precursor lands, a ligand already lets go of much of its hold on the metal, so its binding includes that, and its first barriers aren't those of the whole molecule. Whether a search finds such a form is partly chance, and can make similar precursors' binding differ by over 2 eV. The precursor's carbon has no sink in the model's main runs, so any that stays shuts the face, and limits the growth by assumption. A lack of deposition by the precursor alone, or a window's upper end, is therefore no sign that it's stable. In the other limit, if its carbon can also become graphite with no barrier, which may be too easy, the precursor alone first goes on depositing at 100 °C in rev-vdW-DF2. Only bare C atoms and chains become graphite, so any other fragments can jam the face, and delay that by over 100 K. RhO2 leaves as fast as its vapour pressure in the model allows at 375 to 650 °C in RPBE. That rate is an upper bound, and the pressure can be several powers of ten off, so any etching, onset or end of growth there is unsure. Growth counts as self-limited at 275 to 300 and 375 to 550 °C in optB88-vdW, though it's unlimited at a lower temperature. Only thresholds tell the two apart, so it may still rise in step with the dose. Growth counts as self-limited at 375 to 450 °C in rev-vdW-DF2, but may not be saturated, since at up to 100 K less the deposit rises steeply with a longer dose. At 250 °C in RPBE the cycles don't settle, but swing, and their mean is given. Such swings need the model's uniform layer, and may not be real. Up to 400 °C the film is etched as RhO2 in only some functionals (375 to 400 °C in RPBE), so that may be their error. At 375 °C that gas's vapour pressure is about 1e-17 Pa in rev-vdW-DF2, 1e-23 Pa in r²SCAN+rVV10, 1e-18 Pa in optB88-vdW and 1e-5 Pa in RPBE. In rev-vdW-DF2 at 50 to 250 and 325 to 650 °C the cycles leave over 1.5 units of adsorbed oxide on each nm². It's crowded by its footprint, a rough rule on which the growth can depend strongly. Near or below the simulated amounts of O*, DFT's layers rebuild the face or react, so their saturation is unsure, and a real face may go on reacting. Whether rev-vdW-DF2 has a window rests on which adsorbates are assumed to crowd each other.", "rev-vdW-DF2": {"outcomes": {"50 to 125 °C": "no growth of Rh, with solid RhO2 favoured", "150 to 325 °C": "self-limited growth", "350 °C": "growth; the deposit rises steeply with a longer dose of Rh(MeCp)(chd), to several layers", "375 to 600 °C": "self-limited growth", "625 to 650 °C": "unlimited growth, with solid C favoured"}, "°C": [100, 150, 200, 250, 300, 350, 400], "Rh in a cycle": [0, 14, 17, 14, 5.2, 5.5, 5.3], "Rh from the precursor alone, with no sink for its carbon": [0, 0.096, 0.22, 0.2, 0.082, 0, 0], "Rh from the precursor alone, if its residues can form solids, and its carbon graphite, with no barrier": [0.34, 0.021, 0.27, 16, 22, 29, 33], "atoms a nm² in a cycle with longer doses of Rh(MeCp)(chd)": {"350 °C": {"times as long": [1, 10, 100], "Rh": [5.5, 19, 52]}}, "C left in broken ligands by its first dose": [14, 14, 16, 16, 16, 17, 17], "at_125_°C_where_the_cycles_give_no_growth": {"left_on_each_nm2": {"O*": 14, "CCHCHCHC*": 2.3, "RhO2*": 1.6, "RhO(MeCp)*": 0.78}, "most_limiting_step": "None was confirmed. Making 2 O* → O2* ten times faster both ways raises the growth a few cycles later from 0.0021 to 0.013, the most of 6 tried that pile up no residue, but that gain fades. Over the last 20 of 200 more cycles the mean growth is 0.00077 with that haste, and 0.0019 without. No other step was followed so long."}}, "r²SCAN+rVV10": {"outcomes": {"50 to 175 °C": "no growth of Rh, with solid RhO2 favoured", "200 to 650 °C": "self-limited growth"}, "°C": [100, 150, 200, 250, 300, 350, 400], "Rh in a cycle": [0, 0, 4.3, 4.0, 4.0, 4.3, 5.8], "Rh from the precursor alone, with no sink for its carbon": [0, 0, 0, 0, 0, 0.028, 0.029], "Rh from the precursor alone, if its residues can form solids, and its carbon graphite, with no barrier": [0, 0.026, 0.016, 0.074, 5.8, 14, 23], "C left in broken ligands by its first dose": [20, 20, 20, 20, 19, 16, 16], "at_175_°C_where_the_cycles_give_no_growth": {"left_on_each_nm2": {"O*": 22, "CCHCHCHC*": 3.6}}}, "optB88-vdW": {"outcomes": {"50 to 125 °C": "no growth of Rh, with solid RhO2 favoured", "150 to 250 °C": "unlimited growth, with solid C favoured", "275 to 300 °C": "self-limited growth", "325 to 350 °C": "growth; the deposit rises steeply with a longer dose of Rh(MeCp)(chd), to several layers", "375 to 550 °C": "self-limited growth", "575 to 650 °C": "unlimited growth, with solid C favoured"}, "°C": [100, 150, 200, 250, 300, 350, 400], "Rh in a cycle": [0, 210, 110, 52, 19, 19, 6.4], "Rh from the precursor alone, with no sink for its carbon": [370, 2.0, 1.9, 1.1, 0.099, 0, 0], "Rh from the precursor alone, if its residues can form solids, and its carbon graphite, with no barrier": [370, 0.21, 2.2, 9.6, 46, 61, 74], "atoms a nm² in a cycle with longer doses of Rh(MeCp)(chd)": {"325 °C": {"times as long": [1, 10, 100], "Rh": [18, 67, 200]}, "350 °C": {"times as long": [1, 10, 100], "Rh": [19, 94, 120]}}, "C left in broken ligands by its first dose": [14, 14, 16, 16, 17, 18, 18], "at_125_°C_where_the_cycles_give_no_growth": {"left_on_each_nm2": {"O*": 11, "CCHCHCHC*": 2.3, "RhO2*": 2.2, "RhO(MeCp)*": 0.77}, "most_limiting_step": "2 O* → O2*, in the dose and purge of O3. Its barrier on the bare face is 2.66 eV. Made ten times faster both ways, it raises the growth a few cycles later from 0.0018 to 0.0076, the most of 6 tried that pile up no residue. Over the last 20 of 200 more cycles the mean growth is 0.0076 with that haste, and 0.0018 without."}}, "RPBE": {"outcomes": {"50 to 250 °C": "no growth of Rh, with solid RhO2 favoured", "275 to 350 °C": "no growth of Rh", "375 to 650 °C": "etching"}, "°C": [100, 150, 200, 250, 300, 350, 400], "Rh in a cycle": [0.02, 0.0058, 0.0095, 0.074, 0.12, 0.11, -2.9], "Rh from the precursor alone, with no sink for its carbon": [0.033, 0.034, 0.037, 0.04, 0.047, 0.052, 0.059], "Rh from the precursor alone, if its residues can form solids, and its carbon graphite, with no barrier": [0.033, 0.034, 0.037, 0.04, 0.047, 0.052, 0.059], "still_changing_in_the_last_cycle": "100 to 150 °C", "where_the_layer_swings_from_cycle_to_cycle_so_that_the_last_ones'_mean_is_given": "250 °C", "C left in broken ligands by its first dose": [0.84, 0.68, 0.64, 0.62, 0.63, 0.64, 0.67], "at_350_°C_where_the_cycles_give_no_growth": {"left_on_each_nm2": {"RhO2*": 4.2, "O*": 0.12}, "most_limiting_step": "Rh(MeCp)(chd)(g) → Rh(MeCp)(chd)*, in the dose and purge of Rh(MeCp)(chd). Its barrier on the bare face is 0.03 eV. Made ten times faster both ways, it raises the growth a few cycles later from 0.11 to 0.34, the most of 35 tried that pile up no residue. Over the last 20 of 200 more cycles the mean growth is 0.34 with that haste, and 0.11 without."}}, "rev-vdW-DF2, if every adsorbate crowds every other": {"50 to 300 °C": "no growth of Rh, with solid RhO2 favoured", "325 to 350 °C": "unlimited growth, with solid C favoured", "375 to 400 °C": "growth; the deposit rises steeply with a longer dose of Rh(MeCp)(chd), to several layers", "425 to 650 °C": "self-limited growth"}}, "one_simulated_cycle": {"about": "Cycle 4 of rev-vdW-DF2's simulation at 275 °C, on each nm². Only the largest amounts are given.", "doses": [{"dose": "Rh(MeCp)(chd)", "gases_given_off_less_taken_up": {"H2O(g)": 14, "Rh(MeCp)(chd)(g)": -6.6, "C6H6(g)": 6.0, "cyclo[C(CH2)CHCHCHCH](g)": 3.3, "CO2(g)": 3.0, "H2(g)": 1.6, "CO(g)": 0.99}, "left_after_its_purge": {"CCHCHCHC*": 3.7, "O*": 0.88}}, {"dose": "O3", "gases_given_off_less_taken_up": {"O2(g)": 100000, "O3(g)": -69000, "CO2(g)": 18, "H2O(g)": 5.5}, "left_after_its_purge": {"O*": 21, "RhO2*": 0.21}}]}, "simulated_window_up_to_400_°C": {"rev-vdW-DF2": "150 to 325 and 375 to 400 °C", "r²SCAN+rVV10": "200 to 400 °C", "optB88-vdW": "275 to 300 and 375 to 400 °C", "RPBE": "none", "agreement": "The functionals disagree on whether there is one.", "rev-vdW-DF2, if every adsorbate crowds every other": "none", "what the precursor's own deposition leaves of each window if its carbon can also become graphite with no barrier": {"rev-vdW-DF2": "150 to 225 °C", "r²SCAN+rVV10": "200 to 250 and 325 °C", "optB88-vdW": "none"}, "caveat": "Within rev-vdW-DF2's window, a long dose of the precursor by itself favours solid C. It might go on decomposing on that solid, which the model can't show, so a real window may end far lower.", "solids_within_a_cycle": "At 275 °C rev-vdW-DF2 favours solid C after Rh(MeCp)(chd), by 0.32 eV an atom; and RhO2 after O3, by 1.03 eV an atom. The model keeps such atoms on top, for another dose to remove, so a real film may be less pure, or that solid."}}